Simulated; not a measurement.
{"formula": "CoCr2O4", "space_group": "Fd-3m", "property": "phonon spectrum", "method": {"name": "harmonic phonons by finite displacements in r²SCAN+U", "program": "The DFT code for the forces and phonopy 4.13 for the interpolation, with our own scripts for the force constants and sums", "known_error": "In our tests of r²SCAN on magnetic insulators, mostly with a U, the highest optical frequency at Γ, without any longitudinal shift, was typically 1% from the measured one and at worst 35% (17 crystals), and the entropy, which lacks the spins' part, up to 22% too low (4)."}, "notes": ["The force constants are from frozen waves at 3 distinct wavevectors, on a superlattice that is at least 11 Å across.", "The LO–TO splitting is from Born charges and ε∞ found by perturbation theory with PBEsol+U, on the crystal as relaxed in PBEsol+U, with a U of 3.32 eV on Co and 2.8 eV on Cr, so the longitudinal modes and the highest frequency are less sure than the rest.", "The sums over the modes are given whether or not the crystal survives to each temperature, and leave out anharmonicity, thermal expansion and the spins' part.", "The forces are those of its calculated ferrimagnetic order at 0 K.", "An instability between the calculated wavevectors could be missed, as could a weak one to a uniform strain.", "The Debye temperature is that of a Debye spectrum with the same mean frequency, and can lie far from the usual one, which rests on the sound waves.", "The dispersion's lines are in the reciprocal axes of the conventional cell, and run from Γ up to the wave that doubles the primitive cell. A point with * is interpolated, which is least sure for the lowest branches, and can make a real mode imaginary. At ζ = 0 the longitudinal modes have their shift for that direction.", "The remaining notes are on the crystal's structure and ground state.", "In our tests on oxides, the gap in r²SCAN with a U missed measured ones by 0.5 eV on average, and was about as often too wide as too narrow.", "r²SCAN+U can choose the wrong magnetic order, or give one to a crystal that really has none."], "values": {"has_imaginary_modes": false, "highest_frequency_cm-1": 694, "optical_frequencies_at_gamma_cm-1": [198, 198, 198, 203, 203, 203, 211, 211, 211, 326, 326, 394, 394, 394, 428, 428, 428, 451, 451, 451, 454, 454, 476, 476, 476, 487, 487, 500, 510, 510, 510, 591, 591, 591, 599, 599, 599, 650, 686], "frequencies_at_zone_boundary_cm-1": {"L": [109, 109, 147, 147, 187, 189, 207, 207, 215, 259, 282, 282, 285, 285, 313, 371, 371, 426, 438, 438, 450, 456, 458, 458, 462, 462, 473, 473, 484, 484, 537, 537, 543, 562, 578, 578, 588, 588, 632, 637, 673, 694], "X": [145, 145, 155, 155, 192, 192, 200, 200, 271, 271, 274, 274, 294, 294, 294, 294, 401, 401, 435, 435, 450, 450, 463, 463, 465, 465, 473, 473, 484, 484, 556, 556, 565, 565, 573, 573, 583, 583, 644, 644, 656, 656]}, "dispersion_cm-1": {"(ζ, 0, 0)": {"ζ = 0": [0, 0, 0, 198, 198, 198, 203, 203, 203, 211, 211, 217, 326, 326, 394, 394, 398, 428, 428, 428, 451, 451, 451, 454, 454, 476, 476, 487, 487, 500, 510, 510, 510, 545, 591, 591, 599, 599, 599, 650, 676, 686], "ζ = 1/2*": [88, 88, 144, 176, 176, 189, 207, 207, 220, 225, 236, 236, 309, 328, 358, 358, 390, 434, 434, 437, 451, 452, 456, 460, 462, 462, 471, 481, 482, 482, 526, 526, 544, 551, 585, 585, 596, 596, 625, 641, 667, 683], "ζ = 1": [145, 145, 155, 155, 192, 192, 200, 200, 271, 271, 274, 274, 294, 294, 294, 294, 401, 401, 435, 435, 450, 450, 463, 463, 465, 465, 473, 473, 484, 484, 556, 556, 565, 565, 573, 573, 583, 583, 644, 644, 656, 656]}, "(ζ, ζ, 0)": {"ζ = 0": [0, 0, 0, 198, 198, 198, 203, 203, 203, 211, 211, 217, 326, 326, 394, 394, 398, 428, 428, 428, 451, 451, 451, 454, 454, 476, 476, 487, 487, 500, 510, 510, 510, 545, 591, 591, 599, 599, 599, 650, 676, 686], "ζ = 1/2*": [101, 124, 160, 169, 184, 194, 195, 223, 223, 228, 228, 279, 280, 324, 351, 360, 360, 428, 428, 439, 449, 457, 458, 460, 463, 468, 471, 473, 476, 487, 538, 544, 547, 562, 572, 578, 590, 591, 634, 641, 668, 683], "ζ = 1": [145, 145, 155, 155, 192, 192, 200, 200, 271, 271, 274, 274, 294, 294, 294, 294, 401, 401, 435, 435, 450, 450, 463, 463, 465, 465, 473, 473, 484, 484, 556, 556, 565, 565, 573, 573, 583, 583, 644, 644, 656, 656]}, "(ζ, ζ, ζ)": {"ζ = 0": [0, 0, 0, 198, 198, 198, 203, 203, 203, 211, 211, 217, 326, 326, 394, 394, 398, 428, 428, 428, 451, 451, 451, 454, 454, 476, 476, 487, 487, 500, 510, 510, 510, 545, 591, 591, 599, 599, 599, 650, 676, 686], "ζ = 1/4*": [65, 65, 137, 176, 176, 194, 196, 209, 209, 231, 233, 233, 320, 320, 369, 378, 378, 427, 436, 436, 453, 456, 456, 459, 459, 469, 476, 476, 478, 478, 525, 525, 528, 554, 584, 584, 596, 596, 622, 642, 675, 690], "ζ = 1/2": [109, 109, 147, 147, 187, 189, 207, 207, 215, 259, 282, 282, 285, 285, 313, 371, 371, 426, 438, 438, 450, 456, 458, 458, 462, 462, 473, 473, 484, 484, 537, 537, 543, 562, 578, 578, 588, 588, 632, 637, 673, 694]}}, "density_of_states": {"bin_width_cm-1": 40, "percent_of_modes": [0, 1, 2, 5, 8, 8, 5, 4, 4, 4, 6, 21, 4, 7, 12, 3, 6, 1]}, "mean_frequency_cm-1": 407, "mean_frequency_by_element_cm-1": {"Co": 214, "Cr": 332, "O": 492}, "debye_temperature_of_the_mean_frequency_K": 780, "widest_gap_cm-1": 10, "branch_groups": [{"branches": 30, "range_cm-1": [0, 500], "kinetic_energy_percent": {"O": 44, "Cr": 36, "Co": 19}}, {"branches": 12, "range_cm-1": [510, 694], "kinetic_energy_percent": {"O": 89}}], "zero_point_energy_meV_per_atom": 75.6, "vibrational_free_energy_meV_per_atom": {"50 K": 76, "100 K": 75, "200 K": 69, "298 K": 58, "600 K": -13, "1000 K": -161}, "vibrational_entropy_J_per_K_mol_atoms": {"50 K": 0.4, "100 K": 2.4, "200 K": 8.5, "298 K": 14.8, "600 K": 29.3, "1000 K": 41.3}, "isochoric_heat_capacity_J_per_K_mol_atoms": {"50 K": 1.2, "100 K": 5.1, "200 K": 13.2, "298 K": 18.0, "600 K": 22.8, "1000 K": 24.1}, "isochoric_specific_heat_at_298_K_J_per_g_K": 0.554, "mean_on_site_force_constant_N_per_m": {"Co": 188, "Cr": 393, "O": 243}, "rms_displacement_along_one_axis_at_298_K_Å": {"Co": 0.066, "Cr": 0.055, "O": 0.065}, "rms_displacement_along_one_axis_at_0_K_Å": {"Co": 0.039, "Cr": 0.035, "O": 0.05}}, "measured": ["The measured heat capacity is 18.59 J/(K·mol of atoms), at 298.15 K, by adiabatic calorimetry (assessed by Ziemniak et al., Report LM-06K145, 2007).", "The measured standard entropy is 19.28 J/(K·mol of atoms), at 298.15 K, by adiabatic calorimetry (quoted by Ziemniak et al., Report LM-06K145, 2007).", "The measured highest Raman-active phonon that isn't an LO mode is 688 cm⁻¹, at 300 K, by Raman spectroscopy (Efthimiopoulos et al., Physical Review B, 2015).", "A measured heat capacity is at constant pressure, and so tends to lie above one at constant volume. It also includes any share of the spins and of the conduction electrons.", "A measured entropy includes any share of the spins and of the conduction electrons, and what expansion adds, which a value at a fixed volume leaves out.", "A measured frequency includes anharmonicity, which a harmonic one leaves out, and a mode that the measurement doesn't see can lie higher.", "Measured: heat capacity 157.22 J/(mol K) (298 K).", "Measured: heat capacity 130.1 J/(mol K), or 18.59 J/(K·mol of atoms) (powder, 298.15 K, DSC).", "Measured: highest zone-centre phonon 692 cm⁻¹ (spinel, single crystal, 10 K, Raman scattering).", "Measured: standard entropy 30.3 cal/(mol K) (298 K).", "Measured: standard entropy 126.8 J/(mol K) (spinel, 298 K)."], "structure": {"origin_choice": 2, "cell": {"a": 8.351}, "sites": [["Co", "8a", 0.125, 0.125, 0.125], ["Cr", "16d", 0.5, 0.5, 0.5], ["O", "32e", 0.2619, 0.2619, 0.2619]], "relaxed_in": "r²SCAN+U (U = 2.3 eV on Co and 1 eV on Cr)", "starting_structure": "a measured one from the Crystallography Open Database"}, "ground_state": {"method": "r²SCAN+U", "program": "dft", "energy_above_hull_meV_per_atom": 0, "magnetic_order": "ferrimagnetic"}, "notes_on_the_results": {"notes": ["The optical frequencies at Γ are without the shift of the longitudinal modes, which takes none above the highest.", "The zone's boundary is listed only where a wave doubles the cell. The softest mode there has 50% of its kinetic energy on Cr, 28% on O and 22% on Co, and moves the atoms mostly across the wavevector."]}, "run_times": {"this_property": ["r²SCAN+U single point (14 atoms, 128 k-points, spin-polarised): 17 s on 4 vCPUs (AMD EPYC).", "r²SCAN+U single point, 14 runs (spin-polarised): from 22 s (14 atoms, 128 k-points) to 91 s (28 atoms, 64 k-points) on 16 vCPUs, summing to 11 min.", "PBEsol+U single point, 5 runs (14 atoms, spin-polarised): from 8 s (4×4×4 k-mesh) to 15 s (7×7×7 k-mesh) on 4 vCPUs (AMD EPYC), summing to 49 s.", "PBEsol+U search for the lowest filling of the orbitals, 2 runs (14 atoms, 16 k-points, spin-polarised, light settings): 5 to 11 s each on 4 vCPUs (AMD EPYC).", "PBEsol+U relaxation (14 atoms, 4×4×4 k-mesh, spin-polarised, 5 steps): 14 s on 4 vCPUs (AMD EPYC).", "PBEsol+U single point with band energies, 4 runs (14 atoms, 7×7×7 k-mesh, spin-polarised): from 10 s to 31 s (both of those: bands at 21 k-points) on 4 vCPUs (AMD EPYC), summing to 80 s.", "PBEsol+U DFPT permittivity and Born charges with their ground state (14 atoms, 5×5×5 k-mesh, spin-polarised): 37 s on 16 vCPUs (AMD EPYC).", "phonopy, phonon spectrum and thermal properties from given force constants (14 atoms): 3 s on 4 vCPUs (AMD EPYC).", "phonopy, phonon density of states from given force constants (14 atoms): 2 s on 4 vCPUs (AMD EPYC).", "phonopy, phonon dispersion from given force constants (14 atoms): 2 s on 4 vCPUs (AMD EPYC).", "Together these used 3.2 vCPU-hours."]}}